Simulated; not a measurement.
{"formula": "CaNiRh", "space_group": "Imma", "property": "magnetic ground state among collinear orders", "method": {"name": "r²SCAN", "program": "dft", "known_error": "On metals of V to Ni other than oxides and halides in our tests, it told rightly whether a magnet has a net moment or is an antiferromagnet in 82 of 96, made strong magnets' net moments 14% too large on average, and gave moments to 13 of 22 that have no magnetic order. Its competing phases and elements may have used any of our builds. Put on one zero, their energies agreed within 0.13 meV per atom in nine of ten, but about one magnetic run in fifty ended in another state."}, "notes": ["The moments are spins alone, and a site's is that within a sphere whose radius is about 0.4 of its atom's shortest bond.", "Plain r²SCAN's moments in the antiferromagnetic metals that we tested were about right where the measured ones are large, but 1 to 2 μB too high where those are about 2 μB or less. Plain r²SCAN also gives moments, small or large, to many metals that have no magnetic order."], "caution": "Some of these results are doubtful; see the notes after them.", "values": {"magnetic_order": "antiferromagnetic", "kind_of_order_is_decided_in_this_method": false, "net_moment_μB_per_formula_unit": 0.0, "site_moments_μB": {"Ni": [0.29, -0.29], "Rh": [0.08, -0.08, 0.0]}, "list_of_orders": [{"order": "the ground state's order (spins opposed in half of the Ni–Ni pairs at 4.50 Å)", "energy_meV_per_magnetic_atom": -0.8}, {"order": "spins opposed in all of the Ni–Ni pairs at 4.50 Å (0.2 μB on Ni)", "energy_meV_per_magnetic_atom": -0.1}, {"order": "parallel spins (0.1 μB on Ni)", "energy_meV_per_magnetic_atom": 0}, {"order": "no moments", "energy_meV_per_magnetic_atom": 2.5}]}, "structure": {"cell": {"a": 5.048, "b": 5.333, "c": 7.254}, "sites": [["Ca", "4e", 0, 0.25, 0.6239], ["Ni", "4c", 0.25, 0.25, 0.25], ["Rh", "4a", 0, 0, 0]], "relaxed_in": "r²SCAN", "starting_structure": "a calculated one, made by putting other elements into a structure from the Materials Project or the Crystallography Open Database and relaxing it with the learned potential PET-OMat"}, "ground_state": {"method": "r²SCAN", "program": "dft", "energy_above_hull_meV_per_atom": 12}, "notes_on_the_results": {"notes": ["By their coarse meshes of k-points, the list's energies can be several meV off.", "The crystal lies 12 meV per atom above another structure of this formula, one from our own calculations in space group P4_122.", "The magnetic order is undecided, since the lowest states are too close to rank with confidence. The values are for one of them. Spins are parallel out to 2.52 Å, and opposed in half of the Ni–Ni pairs at 4.50 Å and in none at 5.05 Å. The spins form alternating (011) layers, 4.3 Å apart. Only some starts reach its moments, and DFT often gives such a metal moments that the real one lacks, so this one's may not be real.", "This is the lowest state found from eight collinear starts. The list's distances and energies, per Ni, are from rougher runs with fewer k-points, on the structure relaxed from parallel spins. With the two compared states relaxed and with the full k-points, this state lies 1.9 meV per Ni below the state without moments."]}}